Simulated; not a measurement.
{"formula": "Ga2S3", "space_group": "P6_1", "property": "doping limits", "method": {"name": "r²SCAN supercells of the charged native defects, at one k-point, corrected for their size, and set against HSE06's band edges", "program": "VASP 6.6.1, with our DFT code for the band edges and the permittivity, and pydefect 0.10.1 for the correction", "known_error": "Where two crystals' limits differed by 0.75 eV or more, the one with the lower value had reached the higher measured carrier density in 26 of 26 p-type pairs, mostly against three oxides, and 36 of 47 n-type ones, and in wide gaps the limits can be too hopeful by 0.7 eV or more."}, "notes": ["The limits are from vacancies of Ga and S; interstitial Ga and S; the antisites S on Ga and Ga on S. Net charges are in brackets, with any spin. With its electrons paired, each is taken at its usual charges, or, if it has none, at growing charges of both signs, up to one that is too great for it, and beyond 4 only as far as its ions' full charges lead. Unpaired electrons are tried where one of those states has a level for them. A listed state needn't be the defect's stable one anywhere in the gap, and at a high charge may include carriers that the host traps beside it. The supercell has 90 atoms, and its images lie 11.2 Å apart. There, at one mean-value k-point, away from Γ, VASP relaxed 64 defect structures with PBEsol, and then, with r²SCAN, each defect's best at each charge that it held. A relaxation stops, often at its first step in the second functional, once it is predicted to gain under 4 meV more in the first or 8 meV in the second, and that gain is counted. One that runs out of steps may have up to 50 meV left. The size correction (after Kumagai and Oba) uses a static permittivity of 8.5 to 10.9 by axis.", "A limit is the Fermi level at which the first of these native defects costs nothing, and says nothing of whether a dopant dissolves or is shallow.", "The remaining notes are on the crystal's structure and ground state.", "The gap in r²SCAN is typically 20 to 30% too narrow, by our tests."], "values": {"host_band_gap_eV": 2.93, "p_type_limit_above_valence_band_eV": 0.28, "n_type_limit_below_conduction_band_eV": 0.2, "growth_for_these_limits": "the best for each doping"}, "structure": {"cell": {"a": 6.477, "c": 18.14}, "sites": [["Ga", "6a", 0.0055, 0.3316, 0], ["Ga", "6a", 0.0183, 0.364, 0.6636], ["S", "6a", 0.0014, 0.3457, 0.872], ["S", "6a", 0.0149, 0.3337, 0.5363], ["S", "6a", 0.0138, 0.6744, 0.7113]], "relaxed_in": "r²SCAN", "starting_structure": "a calculated one from the Materials Cloud three-dimensional crystals database, as copied in the data set Massive Atomic Diversity"}, "ground_state": {"method": "r²SCAN", "program": "our DFT code", "energy_above_hull_meV_per_atom": 0, "magnetic_order": "none"}, "notes_on_the_results": {"notes": ["Aligned by the mean electrostatic potential, HSE06's valence-band top lies 0.42 eV below r²SCAN's, and its conduction-band bottom 0.20 eV above r²SCAN's, whose gap is 2.31 eV with the supercell's settings. The chemical potentials are bounded by the crystal's competing phases, calculated in our DFT code with r²SCAN at 0 K. Any lower form of its own formula is ignored.", "p-type limit: 0.28 eV, counted from the valence-band top into the gap. With the Fermi level there, interstitial Ga (3+) costs nothing. This is in the growth that favours p-type doping most, with chemical potentials, counted from the elements at 0 K, of −2.03 eV for Ga and 0.00 eV for S, in equilibrium with elemental S.", "In that growth, with the Fermi level at the valence-band top, the formation energies, in the order in which the donors would pin it, are −0.84 eV for interstitial Ga (3+), 0.57 eV for the S vacancy (2+), 0.89 eV for interstitial Ga (2+, spin 1/2), 1.45 eV for Ga on S (3+), 2.43 eV for Ga on S (2+, spin 1/2), 1.53 eV for S on Ga (+), 1.99 eV for the S vacancy (+, spin 1/2), 2.34 eV for interstitial Ga (+) and 3.17 eV for Ga on S (+). Interstitial Ga (3+) has 4 S at 2.27 to 2.38 Å, and one Ga atom has moved 1.1 Å away from it.", "n-type limit: 0.20 eV, counted from the conduction-band bottom into the gap. With the Fermi level there, the Ga vacancy (3−) costs nothing. This is in the growth that favours n-type doping most, with chemical potentials, counted from the elements at 0 K, of −0.60 eV for Ga and −0.95 eV for S, in equilibrium with solid GaS from the Materials Project.", "In that growth, with the Fermi level at the conduction-band bottom, the formation energies, in the order in which the acceptors would pin it, are −0.61 eV for the Ga vacancy (3−), −0.16 eV for the S vacancy (2−), 0.25 eV for the Ga vacancy (2−, spin 1/2), 0.22 eV for the S vacancy (−, spin 1/2), 0.89 eV for interstitial S (2−), 1.39 eV for Ga on S (3−), 1.17 eV for Ga on S (2−, spin 1/2), 1.36 eV for Ga on S (−) and 2.33 eV for interstitial S (−, spin 1/2). Where a defect costs more at a greater charge, by these energies it never takes that charge with the Fermi level in the gap. Around the Ga vacancy (3−), its 4 nearest S (at first 2.20 to 2.33 Å away) move about 0.05 Å inwards.", "HSE06 often falls short in a gap this wide. DD-RSH-CAM, a hybrid whose exact exchange follows the crystal's screening in r²SCAN, puts the band edges 3.5 eV apart, by our DFT code and without spin–orbit coupling. With its edges in place of HSE06's, the same defects would give a p-type limit of 0.57 eV and an n-type limit of 0.50 eV. In our tests on four oxides and nitrides, published n-type limits lay within about 0.2 eV of DD-RSH-CAM's, and three p-type ones between the two hybrids'.", "S on Ga (3+), S on Ga (2+), Ga on S (5+) and Ga on S (4+) are left out, since each doesn't hold that charge here, and takes electrons from the valence band or from distant atoms. Whether a defect holds a charge was tested only in PBEsol or r²SCAN, so a state that is left out might be held with the Fermi level between r²SCAN's band edge and HSE06's. The p-type limit lies beyond r²SCAN's own band edge, so such a state could pin the Fermi level sooner."]}, "run_times": {"this_property": ["Our DFT code, r²SCAN single point (30 atoms, 32 k-points): 25 s on 4 vCPUs (AMD EPYC).", "Our DFT code, HSE06 single point with band energies (30 atoms, 32 k-points, bands at 2 k-points): 3.2 min on 32 vCPUs (AMD EPYC).", "Our DFT code, r²SCAN single point with band energies (30 atoms, 50 k-points, bands at 4 k-points): 13 s on 16 vCPUs (AMD EPYC).", "Our DFT code, r²SCAN DFPT Γ-point phonons, permittivity and Born charges with their ground state (30 atoms, 50 k-points, further k-points of its own for the field's response): 4.8 min on 16 vCPUs (AMD EPYC).", "pydefect, finite-size charge corrections, 82 runs: 2 to 4 s each on 4 vCPUs, summing to 3.1 min.", "Our DFT code, r²SCAN DFPT permittivity and Born charges with their ground state (30 atoms, 50 k-points, further k-points of its own for the field's response): 99 s on 16 vCPUs (AMD EPYC).", "Our DFT code, RPA@r²SCAN dielectric matrix at one q-point with its ground state (30 atoms, 4 k-points, 2,750 empty bands, 100 eV screening cutoff): 4.2 min on 16 vCPUs (AMD EPYC).", "Our DFT code, DD-RSH-CAM single point (30 atoms, 32 k-points): 2.5 min on 32 vCPUs (AMD EPYC).", "Our DFT code, DD-RSH-CAM's screened stand-in single point with band energies (30 atoms, 32 k-points, bands at 2 k-points): 3.8 min on 32 vCPUs (AMD EPYC).", "Its runs, timed or not, include those on the perfect crystal, and any on an element, but not those behind its hull of competing phases."]}}